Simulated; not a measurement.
{"formula": "TaRu3", "space_group": "R-3m", "property": "Mössbauer parameters", "of": {"nucleus": "99Ru"}, "method": {"name": "r²SCAN", "program": "dft", "known_error": "In our tests its isomer shifts missed 11 measured ones by 0.06 mm/s on average, of a range of 1.9."}, "notes": ["The parameters are for atoms at rest. Velocities are for the γ ray of 89.4 keV. The coupling is eQVzz, for the excited level's tabulated quadrupole moment Q of +231 mb (Stone, IAEA, INDC(NDS)-0833, 2021). A site's number counts its element's sites in the structure's order.", "The isomer shift is against Ru metal, from the density at the nucleus by a straight line that is fitted to the measured shifts of 11 sites. Four of those are complex ions, which we calculated in salts of our own choice. We haven't compared this nucleus's calculated couplings with measured ones.", "Spin–orbit coupling is left out, which can move the gradients at and beside Ta. In our tests it moved some heavy elements' by next to nothing, and Bi's in Bi₂Se₃ by over half.", "Where the asymmetry is near 1, the signs and Vzz's axis say little."], "caution": "Some of these results are doubtful; see the notes after them.", "structure": {"cell": {"a": 5.517, "c": 19.825}, "sites": [["Ta", "3a", 0, 0, 0], ["Ta", "6c", 0, 0, 0.2252], ["Ru", "9e", 0.5, 0, 0], ["Ru", "18h", 0.1665, 0.8335, 0.1124]], "relaxed_in": "r²SCAN", "starting_structure": "a calculated one from the Alexandria database"}, "values": {"sites": {"Ru1": {"isomer_shift_mm_per_s": 0.02, "quadrupole_coupling_mm_per_s": 0.03, "Vzz_1e21_V_per_m2": 0.45, "asymmetry": 0.56, "Vzz_axis": "towards a neighbouring Ta"}, "Ru2": {"isomer_shift_mm_per_s": 0.02, "quadrupole_coupling_mm_per_s": 0.18, "Vzz_1e21_V_per_m2": 2.37, "asymmetry": 0.97}}, "mean_isomer_shift_mm_per_s": 0.02}, "ground_state": {"method": "r²SCAN", "program": "dft", "energy_above_hull_meV_per_atom": 67, "magnetic_order": "none"}, "notes_on_the_results": {"notes": ["At Ru2 the asymmetry is so near 1 that the quadrupole coupling and Vzz have no sign.", "By Löwdin's projections, Ru1's d orbitals hold 7.27 electrons, and dxy + dx²−y² − (dxz + dyz)/2 − dz² is −0.03, with z along the axis of Vzz; Ru2's d orbitals hold 7.27 electrons, and dxy + dx²−y² − (dxz + dyz)/2 − dz² is +0.04, with z along the axis of Vzz. These counts move charge from anions to cations, so they compare only between sites with like neighbours, and to about 0.03 electron. A positive imbalance makes Vzz more positive, but uneven p orbitals, which aren't counted, often outweigh it."]}, "run_times": {"this_property": ["r²SCAN single point with electric field gradients (12 atoms, 1,372 k-points): 14 s on 16 vCPUs (AMD EPYC).", "r²SCAN single point with electric field gradients (12 atoms, 675 k-points): 23 s on 4 vCPUs (AMD EPYC).", "r²SCAN single point (12 atoms, 675 k-points): 33 s on 4 vCPUs (AMD EPYC).", "Together these used 7.5 vCPU-minutes."]}}